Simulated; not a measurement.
{"formula": "AgSbS3", "space_group": "R-3", "property": "refractive index and optical absorption", "method": {"name": "r²SCAN+rVV10 by independent particles, moved to HSE06's gap, without excitons, local fields, phonons or spin–orbit coupling", "program": "dft", "known_error": "In our tests on 54 crystals with direct gaps over 1.2 eV, it missed the refractive index measured below the gap by 3% on average, while Abbe numbers were about a quarter too high, and absorption near the edge was often only half the measured."}, "notes": ["Local fields would lower the index and the absorption most for light polarised perpendicular to its layers. In our tests on four layered semiconductors, that index less the one within the layers was 0.2 to 0.6 too high, so a large birefringence may be half the real one, and a small one many times too small or of the wrong sign. If p, d or f levels of Sb form a band edge, spin–orbit coupling mixes them, which can brighten a weak or forbidden transition, though not one that parity forbids, and can shrink the spread between polarisations.", "The onsets share the error of HSE06's gap. In our tests on 80 compounds of Cu or Ag, HSE06 missed the measured gap by 0.35 eV on average, and was usually too narrow.", "The remaining notes are on the crystal's structure and ground state.", "r²SCAN+rVV10 puts Cu's and Ag's filled d levels too high, so such a compound's gap is typically 0.6 to 1.1 eV too narrow, and can close."], "caution": "Some of these results are doubtful; see the notes after them.", "structure": {"cell": {"a": 6.477, "c": 18.053}, "sites": [["Ag", "6c", 0, 0, 0.0841], ["Sb", "6c", 0, 0, 0.3351], ["S", "18f", 0.0049, 0.3783, 0.9164]], "relaxed_in": "r²SCAN+rVV10", "starting_structure": "a calculated one from the Alexandria database"}, "values": {"refractive_index_at_long_wavelengths": 3.09, "electronic_permittivity": 9.56, "refractive_index_at_589_nm": 3.68, "refractive_index_at_589_nm_by_polarisation": {"across c": 3.81, "along c": 3.4}, "birefringence_at_long_wavelengths": 0.388, "birefringence_at_589_nm": 0.407, "abbe_number": null, "onset_of_direct_absorption_at_1_per_μm_eV": 1.11, "onset_above_band_gap_eV": 0.13, "onset_of_direct_absorption_at_10_per_μm_eV": 2.16, "direct_absorption_at_589_nm_per_μm": 8.0, "efficiency_of_an_ideal_solar_cell_0.5_μm_thick_by_direct_absorption_percent": 27.1}, "ground_state": {"method": "r²SCAN+rVV10", "program": "dft", "energy_above_hull_meV_per_atom": 37, "magnetic_order": "none"}, "notes_on_the_results": {"notes": ["Every transition is moved up by 0.49 eV, which makes the least direct gap 1.05 eV, as in HSE06. The band gap in HSE06 is 0.98 eV, and without phonons nothing is absorbed between the two.", "The transition across r²SCAN+rVV10's least direct gap, at Γ, is forbidden or nearly so: its Kane energy 2|p|²/m is under 0.01 eV. The first transition at that point whose mean Kane energy is 1 eV or more lies 0.32 eV higher.", "Some polarisation reaches 1 per μm at 1.10 eV, and at 1.73 eV all of them do, a spread of 0.63 eV. By axis, it is first reached at 1.10 eV across c and 1.73 eV along c.", "Up to 8 eV, the mean ε₂, smoothed by 0.1 eV, has peaks of 9.7 at 2.7 eV and 13 at 5.1 eV.", "Light of 589 nm lies above the direct gap, so the index there is the real part of a complex one, which we haven't tested and which can change fast with the wavelength. The mean index rises by 0.2381 from 656 to 486 nm, for an Abbe number of 11.3, which doesn't count, since the crystal absorbs at or near those wavelengths.", "Sunlight (AM1.5G) offers 49.1 mA/cm² above the band gap of 0.98 eV, of which a film 500 nm thick on a mirror, with no reflection at its front, absorbs 42.5 by direct transitions. With only the radiative loss of a perfect absorber with that gap, a film's efficiency would be 27.1%."]}, "run_times": {"this_property": ["HSE06 single point with band energies (10 atoms, 81 k-points, bands at 5 k-points): 28 s on 16 vCPUs (AMD EPYC).", "HSE06 single point (10 atoms, 81 k-points): 51 s on 16 vCPUs (AMD EPYC).", "r²SCAN+rVV10 single point with independent-particle optics (10 atoms, 196 k-points, 94 bands, k·p interpolation between the k-points): 42 s on 4 vCPUs (AMD EPYC).", "r²SCAN+rVV10 single point with independent-particle optics (10 atoms, 196 k-points, 1 k-point for the optics, 15 empty bands): 26 s on 4 vCPUs (AMD EPYC).", "Together these used 26 vCPU-minutes."]}}